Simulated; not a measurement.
{"film": "amorphous InGaZnO₄", "defect": "an oxygen vacancy", "method": "Plane-wave PAW DFT in VASP 6.6.1, with the potentials In_d, Ga_d_GW, Zn, O and H, at 450 eV, in a periodic amorphous cell of about 72 metal atoms, made self-consistent at the one k-point (¼, ¼, ¼). Each run begins with a rough one in PBEsol, which in a charged cell gives a BRMIX warning, as it starts from neutral atoms. Every run is a single point at a structure that r²SCAN relaxed in our DFT code, in a cell that a learned potential had quenched. A defect's structure is a minimum from a search about one site. It needn't be the lowest there, nor its charge the stable one. The cell has one defect for about 100 O, and a uniform background cancels any charge. Its O are matched to the perfect film's by the least movement, which also names any vacant site, and a distance from the defect is from the nearest of that site and its H. r²SCAN and LAK are meta-GGAs, and HSE06 is a screened hybrid. A quadrupole coupling, as NMR sees it, is C_Q = eQV_zz/h, where V_zz is the largest principal value in size of the electric field gradient at the nucleus, with the atoms at rest and no spin. η is that tensor's asymmetry, from 0 to 1, and near 1 the sign of C_Q means little. Q is 2.85783 for ²H, −25.58 for ¹⁷O, 772 for ¹¹⁵In, 107 for ⁷¹Ga and 122 for ⁶⁷Zn, in mb (Pyykkö, Mol. Phys. 116, 1328, 2018), the last good to 8%. The cores are frozen, so their polarisation is left out. The atoms described are any H, any hydroxyl's O, the nearest metal to any H on metal and, where electrons are trapped, the nearby metal or pair of metals whose spheres gain most s electrons in r²SCAN. Beside an H, those must also match the metals that hold the electrons in our DFT code. If that leaves no O or no metal, the most changed one is added, which is that within 4 Å whose 1s level the defect moves most, up or down. In, Ga and Zn count as bonded to O within 2.65, 2.35 and 2.5 Å, and to H within 2.45, 2.2 and 2.25, and H to O within 1.3.", "film's_making": "The film is modelled by 8 cubic, periodic and stoichiometric cells of 168 atoms, with no surface and no hydrogen of their own. A learned potential cooled each from a melt, at 10 K/ps from 1,900 to 700 K, at no pressure. r²SCAN relaxed the cells to zero pressure, though a cube keeps a shear stress of about 1 GPa, and aged them: it put a vacancy (neutral, and +2) or a proton at each O, or a hydride beside each metal atom, relaxed, undid that and relaxed again, and kept any form that was over 0.04 eV lower with no O–O or metal–metal bond. A wider search can still find lower ones. A sputtered or ALD film isn't made so, and its structure may differ.", "known_errors": "Against PySCF's r²SCAN with all electrons in 11 small molecules, the gradients at In, Ga and Zn were on average 10 to 12% too small with the usual potentials, and 2 to 4% with semicore ones, which free the next s and p shells. With either they were about 4% too small at O, and 3% too large at H. In four cells of amorphous InGaZnO₄, semicore potentials raised In's by 10%, Ga's by 9% and Zn's by 4%. No value here is corrected for that. In five defects' cells with the usual potentials, a cutoff of 600 eV or four k-points moved an element's in r²SCAN by under 1% on average. No larger cell was tried, and no second code has repeated a film.", "lab_check": "Against seven measured couplings of Zn, Ga and O in crystalline oxides and hydroxides, r²SCAN's median miss was 20%, which misses our bar of 15%, LAK's 20% and HSE06's 18%. r²SCAN's were 20 to 26% too small at three Ga, 43% at the one Zn, and up to 17% too large at three O. With semicore potentials, which we tried afterwards, its median miss was 18%. We found none at In or H, or in a film.", "series": "Quadrupole couplings: oxygen vacancies in amorphous InGaZnO₄", "cell": {"name": "cell 1, site 119", "atoms_with_no_defect": "In24 Ga24 Zn24 O96", "side_Å": 12.93, "film's_density_g/cm³": 5.84}, "charge": "0", "metals_about_the_vacant_site_in_the_perfect_film": "In2Ga", "atoms_within_4_Å_of_the_defect_or_described_below,_by_their_numbers_in_this_cell,_xyz_in_Å": "the vacant site: 0.00 0.00 0.00; In 18: 1.69 0.62 0.46; In 14: 0.18 -1.71 0.84; O 105: -0.46 -0.72 2.58; O 131: 0.30 1.60 -2.27; O 112: -1.47 -2.43 -0.12; O 99: 0.13 2.84 0.76; O 159: -2.23 1.85 -0.87; Ga 37: -1.66 2.40 0.80; In 12: 0.22 -0.38 -3.06; O 115: 0.57 -2.33 -2.14; O 88: 2.11 -2.47 0.33; O 80: 1.54 1.22 2.66; O 78: -1.84 -0.36 -2.87; Ga 35: -3.02 0.33 -1.66; O 82: 2.68 2.20 -0.69; O 142: -2.49 1.44 2.07; Ga 38: 2.10 1.83 -2.53; O 166: 2.31 0.04 -3.11; Ga 39: -0.87 -3.46 -1.55; O 117: 3.84 -0.01 0.75; Ga 26: 1.05 2.95 2.37; Ga 29: 2.26 -2.91 -1.48", "nuclei": [{"nucleus": "¹⁷O of atom 88", "is": "the most changed O within 4 Å", "neighbours_(and_how_many_O_each_metal_has)": "Ga at 1.87 Å (4 O), In at 2.07 Å (5 O), In at 2.13 Å (4 O)", "from_the_defect_Å": 3.26, "in_the_perfect_film": "Ga at 1.95 Å (4 O), In at 2.15 Å (5 O), In at 2.20 Å (5 O), In at 2.31 Å (5 O)", "moved_from_there_Å": 0.51, "in_the_perfect_film_in_r²SCAN": {"C_Q_MHz": 2.28, "η": 0.2}, "C_Q_MHz": {"r²SCAN": 4.17, "LAK": 3.89, "HSE06": 4.34}, "η": {"r²SCAN": 0.52, "LAK": 0.56, "HSE06": 0.54}}, {"nucleus": "¹¹⁵In of atom 18", "is": "a metal with a share of the trapped electrons", "neighbours": "O at 2.19, 2.25 and 2.28 Å; nearest metal In at 2.80 Å", "from_the_defect_Å": 1.86, "in_the_perfect_film": "O at 2.08, 2.09, 2.10, 2.16 and 2.31 Å; nearest metal Zn at 2.97 Å", "moved_from_there_Å": 0.48, "s_electrons_gained_in_r²SCAN": 0.22, "in_the_perfect_film_in_r²SCAN": {"C_Q_MHz": -261, "η": 0.56}, "C_Q_MHz": {"r²SCAN": -315, "LAK": -329, "HSE06": -336}, "η": {"r²SCAN": 0.25, "LAK": 0.24, "HSE06": 0.25}}], "other_atoms_within_4_Å": {"columns": "the atom (and its neighbours), its distance from the defect in Å, C_Q in MHz in the perfect film in r²SCAN, the same here in r²SCAN, LAK and HSE06, and η here in r²SCAN", "rows": ["In 14 (4 O, was 5 O) 1.91 -188 167 161 174 0.72", "O 105 (In2GaZn) 2.71 4.84 4.87 4.61 5.04 0.35", "O 131 (In2Ga) 2.80 5.63 4.77 4.43 4.99 0.45", "O 112 (InGaZn) 2.84 5.22 4.99 4.63 5.20 0.13", "O 99 (Ga2Zn) 2.94 4.97 2.96 2.82 -3.05 0.98", "O 159 (InGa2) 3.02 4.86 5.59 5.22 5.81 0.66", "Ga 37 (4 O) 3.03 -10.3 26.7 26.7 27.6 0.46", "In 12 (5 O) 3.09 308 278 274 293 0.78", "O 115 (InGa2) 3.22 5.72 5.70 5.26 5.91 0.22", "O 80 (InGa2) 3.30 5.17 4.41 4.25 4.53 0.53", "O 78 (InGaZn) 3.43 -4.50 -4.88 -4.57 -5.14 0.79", "Ga 35 (4 O) 3.47 14.3 15.9 15.9 16.5 0.78", "O 82 (InGaZn2, was InGaZn) 3.53 4.30 3.56 3.37 3.68 0.23", "O 142 (InGaZn) 3.54 5.01 5.13 4.75 5.35 0.57", "Ga 38 (4 O) 3.76 -15.9 -23.6 -23.8 -24.6 0.94", "O 166 (In2Ga) 3.87 5.19 4.91 4.66 5.05 0.41", "Ga 39 (4 O) 3.89 13.0 15.4 15.3 15.8 0.80", "O 117 (In2Zn2) 3.91 1.78 2.06 1.96 2.20 0.21", "Ga 26 (4 O) 3.93 -7.4 -9.7 -9.6 -10.1 0.87", "Ga 29 (4 O) 3.97 22.1 -14.7 -14.7 -15.3 0.99"]}, "run_times": ["r²SCAN ground state, with core levels and field gradients, in VASP, 2 runs (167 to 168 atoms): 577 to 715 s each on 16 vCPUs (AMD EPYC).", "LAK ground state, with core levels and field gradients, in VASP (167 atoms): 1,128 s on 16 vCPUs (AMD EPYC).", "HSE06 ground state, with core levels and field gradients, in VASP (167 atoms): 3,245 s on 16 vCPUs (Intel Xeon)."]}